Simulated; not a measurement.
{"formula": "Cs2BaNpO5", "space_group": "Immm", "property": "altermagnetism and spin splitting", "method": {"name": "r²SCAN+U (U = 1 eV on Np)", "program": "dft", "known_error": "Its classing of a given order agreed with a second analysis for all 137 antiferromagnets in our tests, so it is as sure as the calculated order and structure."}, "notes": ["The values leave out spin–orbit coupling.", "The remaining notes are on the crystal's structure and ground state.", "The moments on neptunium are the spins alone, without the orbital moment, which opposes the spin and is usually as large or larger. The real moments on neptunium, and their order, may be quite different, or they may vanish.", "With spin–orbit coupling a gap in r²SCAN+U is usually too narrow, so it needn't be nearer the real one than the gap without.", "r²SCAN+U can choose the wrong magnetic order, or give one to a crystal that really has none."], "values": {"is_altermagnet": false, "largest_spin_moment_within_a_sphere_μB": 1.04}, "structure": {"cell": {"a": 4.289, "b": 6.134, "c": 14.195}, "sites": [["Cs", "4i", 0, 0, 0.2802], ["Ba", "2b", 0, 0.5, 0.5], ["Np", "2d", 0.5, 0, 0.5], ["O", "2c", 0.5, 0.5, 0], ["O", "8l", 0, 0.2607, 0.0984]], "relaxed_in": "r²SCAN+U (U = 1 eV on Np)", "starting_structure": "a calculated one from the Alexandria database"}, "ground_state": {"method": "r²SCAN+U", "program": "dft", "energy_above_hull_meV_per_atom": 30, "magnetic_order": "antiferromagnetic"}, "notes_on_the_results": {"notes": ["In the calculated order, spins are opposed in all of the Np–Np pairs at 4.29 Å and in all at 6.13 Å. The real crystal's pattern can be another.", "It isn't an altermagnet, since a translation takes one spin's atoms to the other's, which makes the two spins' bands the same at every k-point. None of the orders that were searched is one."]}}